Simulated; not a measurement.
{"formula": "NaLiRuCl6", "space_group": "P-31c", "property": "refractive index and optical absorption", "method": {"name": "r²SCAN by independent particles, moved to HSE06's gap, without excitons, local fields, phonons or spin–orbit coupling", "program": "dft", "known_error": "We have no test on magnets, and in our tests on 54 other crystals with direct gaps over 1.2 eV, it missed the refractive index measured below the gap by 3% on average."}, "notes": ["The onsets share the error of HSE06's gap. In our one test on a magnet of a 4d or 5d metal HSE06's gap was about 2 eV wider than the measured one, and in 44 magnetic insulators of 3d metals it missed by 0.7 eV on average.", "The remaining notes are on the crystal's structure and ground state.", "r²SCAN can choose the wrong magnetic order, or give one to a crystal that really has none."], "caution": "Some of these results are doubtful; see the notes after them.", "structure": {"cell": {"a": 6.315, "c": 11.975}, "sites": [["Na", "2b", 0, 0, 0], ["Li", "2c", "1/3", "2/3", 0.25], ["Ru", "2d", "2/3", "1/3", 0.25], ["Cl", "12i", 0.0233, 0.3717, 0.6373]], "relaxed_in": "r²SCAN", "starting_structure": "a calculated one from the Alexandria database"}, "values": {"refractive_index_at_long_wavelengths": 2.04, "electronic_permittivity": 4.15, "refractive_index_at_589_nm": 1.9, "refractive_index_at_589_nm_by_polarisation": {"across c": 1.91, "along c": 1.89}, "birefringence_at_long_wavelengths": 0.075, "birefringence_at_589_nm": 0.496, "abbe_number": null, "onset_of_direct_absorption_at_1_per_μm_eV": 1.79, "onset_above_band_gap_eV": 0.05, "onset_of_direct_absorption_at_10_per_μm_eV": 1.85, "direct_absorption_at_589_nm_per_μm": 0.06, "efficiency_of_an_ideal_solar_cell_0.5_μm_thick_by_direct_absorption_percent": 17.1}, "ground_state": {"method": "r²SCAN", "program": "dft", "energy_above_hull_meV_per_atom": 15, "magnetic_order": "antiferromagnetic"}, "notes_on_the_results": {"notes": ["Every transition is moved up by 1.31 eV, which makes the least direct gap 1.74 eV, as in HSE06. That is also its band gap.", "The transition across r²SCAN's least direct gap is forbidden or nearly so: its Kane energy 2|p|²/m is under 0.01 eV. No transition at that point up to 3.0 eV higher has a mean Kane energy of 1 eV.", "The polarisations' onsets lie close together: their spread, from where one reaches 1 per μm to where all do, is 0.05 eV.", "Up to 9 eV, the mean ε₂, smoothed by 0.1 eV, has 5 peaks, of which the lowest in energy and the most prominent are 2.2 at 1.9 eV, 3.0 at 3.8 eV, 3.9 at 5.4 eV and 4.8 at 7.1 eV.", "Light of 589 nm lies above the direct gap, so the index there is the real part of a complex one, which we haven't tested and which can change fast with the wavelength. The mean index doesn't rise from 656 nm to 486, where it is 2.53 and 1.98, so it has no Abbe number.", "Sunlight (AM1.5G) offers 21.3 mA/cm² above the band gap of 1.74 eV, of which a film 500 nm thick on a mirror, with no reflection at its front, absorbs 13.0. With only the radiative loss of a perfect absorber with that gap, a film's efficiency would be 17.1%. That is as uncertain as the absorption near the edge.", "The shift exceeds the gap that it corrects, so the strength of the absorption near the edge is uncertain. Where that absorption is strong, the index is uncertain too, even at long wavelengths. In a magnet one shift for all transitions is crude, and those within an ion's own shell, which colour many such crystals, are missing. Its magnetic order, with its orbitals, has less symmetry than the given structure, and so adds to any difference between polarisations. Domains, or warmth, would average that part out.", "The order of its spins splits polarisations that the given structure makes alike, so the spread of the onsets is unsure, and the birefringence may owe something to that order.", "The remaining notes are on the crystal's structure and ground state.", "A distortion to a lower symmetry strains the crystal by up to 0.3% and shifts atoms by up to 0.02 Å, which is averaged out in the structure that is given.", "Without a U, the gap in r²SCAN of a compound with moments on an open d shell can be several times too narrow.", "The ground state leaves out spin–orbit coupling, which is strong on Ru, and can change or remove the moments, and with them the order and any gap."]}, "run_times": {"this_property": ["HSE06 single point with band energies (36 atoms, 12 k-points, bands at 6 k-points, spin-polarised): 2.0 min on 32 vCPUs (Intel Xeon).", "r²SCAN single point with independent-particle optics (36 atoms, 54 k-points, 313 bands, k·p interpolation between the k-points, spin-polarised): 2.2 min on 16 vCPUs (AMD EPYC).", "r²SCAN single point with independent-particle optics (36 atoms, 54 k-points, 1 k-point for the optics, 64 empty bands, spin-polarised): 69 s on 16 vCPUs (AMD EPYC).", "Together these used 2.0 vCPU-hours."]}}